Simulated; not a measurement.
{"formula": "La3MgCo", "space_group": "Pm-3m", "property": "optical response and colour of a metal", "method": {"name": "r²SCAN", "program": "dft", "known_error": "In our tests on 21 metals, its reflectance near 633 nm missed the measured one by 4 percentage points in the median, but by 19 to 28 in copper, TiN and AuAl₂, and in an earlier test by 38 in VN."}, "notes": ["The spectrum is that of independent particles, without local fields or spin–orbit coupling. The free electrons' damping isn't calculated, but taken as 0.1 eV. The transitions between bands are smeared by 0.1 eV, and their lifetimes, which would smooth peaks and dips, are left out.", "A reflectance is a flat surface's at normal incidence, and the colour is that of its mirror reflection in daylight. They and ε are means over polarisations. The film is free-standing and has that mean ε, and the sunlight is AM1.5G. The sphere is far smaller than the wavelength, and a value for a range is a mean over photon energy. The dip is the lowest clear local minimum from 390 to 750 nm, and its place is only rough.", "r²SCAN misplaces the f levels of La, so the transitions from or to them are unreliable.", "The lowest plasmon is taken as the first energy at which ε₁ rises through zero with an ε₂ under 2, or under 5 if that zero is sharp. The strongest peak of energy loss can lie far higher. Over 8 eV ε₁ often grazes zero, so the plasmon can be many eV wide, and another zero could have counted. Its energy hasn't been tested against measurement.", "The remaining notes are on the crystal's structure and ground state.", "r²SCAN puts the magnetic metals Cr, Fe and Co too low in energy beside many of their compounds, so one that has been made can seem unstable, most of all where that element is among its competing phases."], "structure": {"cell": {"a": 5.391}, "sites": [["La", "3c", 0, 0.5, 0.5], ["Mg", "1a", 0, 0, 0], ["Co", "1b", 0.5, 0.5, 0.5]], "relaxed_in": "r²SCAN", "starting_structure": "a calculated one from the Alexandria database"}, "values": {"unscreened_plasma_energy_of_free_electrons_eV": 4.34, "lowest_plasmon_eV": 10.18, "interband_onset_eV": null, "reflectance_percent": {"450 nm": 46, "550 nm": 57, "633 nm": 52, "650 nm": 52}, "permittivity_at_633_nm": {"ε1": -2.3, "ε2": 15}, "dip_in_reflectance": {"wavelength_nm": 450, "reflectance_percent": 46}, "interband_ε2": {"0.5 eV": 82, "0.75 eV": 34, "1 eV": 26, "1.25 eV": 24, "1.5 eV": 17, "2 eV": 15, "3 eV": 12, "5 eV": 4.2}, "plasmonic_quality_−ε1/ε2_at_633_nm": 0.16, "colour_CIELAB": {"L*": 79, "a*": -3, "b*": 8, "C*": 8}, "sunlight_absorbed_by_an_opaque_piece_percent": 38, "daylight_through_a_10_nm_film_percent": 31, "absorption_of_a_small_sphere_in_water_um2_per_um3": {"400 to 700 nm": 21, "700 to 1350 nm": 6.4}, "mean_interband_ε2_from_800_to_2500_nm": 31}, "ground_state": {"method": "r²SCAN", "program": "dft", "energy_above_hull_meV_per_atom": 55, "magnetic_order": "none"}, "notes_on_the_results": {"notes": ["With the transitions between bands, the lowest plasmon lies at 10.18 eV, where the mean ε₁ rises through zero and ε₂, with the free electrons' part, is 0.34.", "The mean ε₂ of the transitions between bands is already over 1 at 0.3 eV, the lowest energy that is looked at, so no onset is given. A clear window, in which it stays under 1 just above the plasmon, is looked for only where the plasmon lies under 5 eV.", "The absorption of a small sphere of it in water has no strong, clear peak between 0.5 and 5 eV, but rises to 121 μm² per μm³ by 5 eV. The sphere's plasmon needs ε₁ near −3.5 and a small ε₂."]}, "run_times": {"this_property": ["r²SCAN single point with independent-particle optics (5 atoms, 500 k-points, 116 bands, k·p interpolation between the k-points): 36 s on 4 vCPUs (AMD EPYC)."]}}